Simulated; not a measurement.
{"formula": "Ba2CoWO6", "space_group": "Fm-3m", "property": "the electronic and static permittivities, Born charges and optical vibrations at Γ", "method": {"name": "the dielectric response, starting from the crystal as relaxed in r²SCAN+D3", "program": "our DFT code", "run_in": "r²SCAN+D3, with HSE06's ε∞", "as_run": ["Our DFT code calculated the vibrations at Γ and the Born charges in r²SCAN+D3, from the forces and the Berry phases with atoms moved, for the relaxed crystal, in its magnetic order and averaged over that order's domains. Perturbation theory here doesn't take that functional with spin, so the electronic permittivity is HSE06's, on the same structure. In our tests HSE06's electronic permittivity was 5% below the measured one in MnO, and 7 to 25% below PBEsol+U's in four oxides."], "by_quantity": ["birefringence: HSE06, on the structure from r²SCAN+D3, of the electrons alone, at long wavelengths; in size", "electronic permittivity: HSE06, on the structure from r²SCAN+D3", "refractive index: HSE06, on the structure from r²SCAN+D3, of the electrons alone, at long wavelengths"], "in_general": "Perturbation theory gives the electronic permittivity and, except in most magnets, the Born charges. Where it can't take the ground state's functional, another stands in. Harmonic vibrations give the ions' part. Against measurements, r²SCAN's electronic permittivity was typically 5% off (HSE06's 2%), at worst 31% high or 66% low, and the top frequency 3%. Across 120 crystals, r²SCAN's static permittivity was typically 4% off below 20, and 21% above. Our DFT code gives the electrons' response and force constants. A repeat uses VASP. Our own scripts take slopes where runs give only forces or Berry phases, impose symmetry and sum rules, find the modes, and apply Gonze and Lee's formulas."}, "notes": ["Our DFT code calculated the vibrations at Γ and the Born charges in r²SCAN+D3, from the forces and the Berry phases with atoms moved, for the relaxed crystal, in its magnetic order and averaged over that order's domains. Perturbation theory here doesn't take that functional with spin, so the electronic permittivity is HSE06's, on the same structure. In our tests HSE06's electronic permittivity was 5% below the measured one in MnO, and 7 to 25% below PBEsol+U's in four oxides."], "structure": {"cell": {"a": 8.078}, "sites": [["Ba", "8c", 0.25, 0.25, 0.25], ["Co", "4a", 0, 0, 0], ["W", "4b", 0.5, 0.5, 0.5], ["O", "24e", 0.2613, 0, 0]], "relaxed_in": "r²SCAN+D3", "starting_structure": "a measured one from the Crystallography Open Database"}, "values": {"electronic_permittivity": "4.57 (in HSE06, on the structure from r²SCAN+D3)", "static_permittivity": 21.7, "refractive_index": "2.137 (in HSE06, on the structure from r²SCAN+D3)", "birefringence": "0 (in HSE06, on the structure from r²SCAN+D3)", "lowest_optical_vibration_at_Γ_in_cm⁻¹": "124 (in r²SCAN+D3)", "highest_vibration_at_Γ_without_the_longitudinal_shift_in_cm⁻¹": "800 (in r²SCAN+D3)", "highest_vibration_at_Γ_with_the_longitudinal_shift_in_cm⁻¹": 800}, "notes_on_the_results": {"notes": ["Electronic permittivity ε∞, with the ions held: 4.57. Well below the gap and above the vibrations, the mean gives a refractive index of 2.137.", "Born charges in e, as means over directions: Ba +2.84, Co +2.68, W +7.65, O −2.67 (principal values −4.31, −1.85 and −1.85).", "Static permittivity, with the ions free and the cell held: 21.7. Of the 17.2 that the ions add to the mean, 6.62 comes from the vibration at 307 cm⁻¹ (kinetic energy 61% O and 37% W), 5.50 from that at 206 cm⁻¹ (80% Co and 14% O) and 3.62 from that at 138 cm⁻¹ (55% Ba, 25% W and 12% O). The polar vibrations' mean frequency, weighted by what each adds and taken over inverse squares, is 208 cm⁻¹.", "Optical vibrations at Γ, without the longitudinal shift, in cm⁻¹: 124 (×3), 138* (×3), 145 (×3), 206* (×3), 275 (×3), 307* (×3), 433 (×3), 548 (×2), 572* (×3), 800. Those marked * are infrared-active. The lowest one's kinetic energy is 100% Ba, and the highest one's 100% O. With the field that a long polar wave brings, the polar vibrations reach 719 cm⁻¹ at most, so the highest frequency is still the 800 of one that isn't polar.", "For comparison, the crystal was relaxed again and calculated wholly in PBEsol, with a U of 3.32 eV on Co and 6.2 eV on W, without dispersion forces. Its volume there is 0.2% smaller. That gives a mean electronic permittivity of 5.25 and a static one of 24.4, with the lowest vibration at 112 cm⁻¹."]}, "run_times": {"this_calculation": ["Our DFT code, r²SCAN+D3 finite-difference Γ-point phonons with their ground state (10 atoms, 6×6×6 k-mesh, spin-polarised): 2.9 min on 16 vCPUs (Intel Xeon).", "Our DFT code, r²SCAN+D3 single point with Berry-phase polarisation (10 atoms, 7×7×7 k-mesh, spin-polarised): 61 s on 4 vCPUs (Intel Xeon).", "Our DFT code, r²SCAN+D3 single point with Berry-phase polarisation, 8 runs (10 atoms, 7×7×7 k-mesh, spin-polarised): 26 to 96 s each on 16 vCPUs, summing to 6.8 min.", "Our DFT code, HSE06 single point (10 atoms, 4×4×4 k-mesh, spin-polarised): 60 s on 16 vCPUs (Intel Xeon).", "Our DFT code, HSE06 DFPT permittivity and Born charges with their ground state (10 atoms, 4×4×4 k-mesh, spin-polarised): 99 s on 32 vCPUs (AMD EPYC).", "Our DFT code, PBEsol+U single point, 4 runs (10 atoms, spin-polarised): from 5 s (50 k-points, light settings) to 12 s (4×4×4 k-mesh) on 4 vCPUs (AMD EPYC), summing to 30 s.", "Our DFT code, PBEsol+U search for the lowest filling of the orbitals, 2 runs (10 atoms, 25 k-points, spin-polarised, light settings): 3 to 43 s each on 4 vCPUs (AMD EPYC).", "Our DFT code, PBEsol+U relaxation (10 atoms, 4×4×4 k-mesh, spin-polarised, 7 steps): 32 s on 4 vCPUs (AMD EPYC).", "Our DFT code, PBEsol+U relaxation (10 atoms, 7×7×7 k-mesh, spin-polarised, 2 steps): 9 s on 16 vCPUs (AMD EPYC).", "Our DFT code, PBEsol+U single point with band energies, 2 runs (10 atoms, 7×7×7 k-mesh, spin-polarised): 20 s (bands at 42 k-points) and 25 s (bands at 63 k-points) on 4 vCPUs (AMD EPYC).", "Our DFT code, PBEsol+U DFPT Γ-point phonons, permittivity and Born charges with their ground state (10 atoms, 5×5×5 k-mesh, 6×6×6 k-mesh for the field's response in a reduced basis, spin-polarised): 1.7 min on 16 vCPUs (AMD EPYC).", "Together these used 4.5 vCPU-hours."]}}